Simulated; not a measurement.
{"formula": "Ag6SnTe4", "space_group": "Fmm2", "property": "relaxed structure and formation energy", "method": {"name": "r²SCAN+rVV10", "program": "dft"}, "notes": ["A learned potential took the relaxation's first steps, and DFT finished it. No distortion of lower symmetry was looked for, except any that an order of spins or orbitals brings, so the crystal may be unstable against one.", "The values with spin–orbit coupling rest on a further run, with no atom moved. All the others leave it out.", "The hull is built from a list of measured and predicted phases of these elements, in the same method. Most of those were relaxed by a learned potential and then loosely by DFT, which in a few left the potential's cell as it was.", "In our tests the cohesive energies of 22 transition metals missed by 0.4 eV per atom on average, and a compound carries its elements' errors in proportion.", "A label such as Ag1 counts that element's sites, in the structure's order.", "The formation energy is relative to fcc Ag, grey Sn and trigonal Te.", "Our list of phases has no other structure of this formula, so none was compared.", "r²SCAN+rVV10 puts Cu's and Ag's filled d levels too high, so such a compound's gap is typically 0.6 to 1.1 eV too narrow, and can close."], "caution": "Some of these results are doubtful; see the notes after them.", "values": {"formation_energy_eV_per_atom": -0.046, "energy_above_hull_meV_per_atom": 75, "cohesive_energy_eV_per_atom": 3.0, "band_gap_eV": 0.0, "states_at_fermi_level_per_eV_per_atom": 0.007, "unenhanced_sommerfeld_coefficient_mJ_per_K2_per_mol_of_atoms": 0.016, "density_g_per_cm3": 7.69, "volume_Å3_per_atom": 25.06, "magnetic_order": "none", "formation_energy_with_spin_orbit_eV_per_atom": -0.038, "band_gap_with_spin_orbit_eV": 0.0, "states_at_fermi_level_with_spin_orbit_per_eV_per_atom": 0.008, "dimensions_of_bonding": 3, "is_polar": true, "nearest_neighbours_Å": {"Ag–Te": 2.81, "Sn–Te": 3.04}, "neighbours": {"Ag1": "4 Te (2 at 2.90 and 2 at 3.10 Å), 4 Ag (2 at 2.94 and 2 at 3.08 Å) and 2 Sn at 3.64 Å [AgTe₄ tetrahedron, angles 104 to 121°]", "Ag2": "4 Te (1 at 2.86, 2 at 2.93 and 1 at 2.97 Å) and 5 Ag (2 at 2.94, 1 at 3.00 and 2 at 3.10 Å) [AgTe₄ tetrahedron, angles 98 to 132°]", "Ag3": "4 Te (1 at 2.81, 1 at 2.86 and 2 at 2.94 Å), 5 Ag (1 at 2.84, 2 at 3.08 and 2 at 3.10 Å) and 1 Sn at 3.47 Å", "Sn": "4 Te (2 at 3.04 and 2 at 3.09 Å) and 6 Ag (2 at 3.47 and 4 at 3.64 Å)", "Te1": "6 Ag at 2.86 to 2.97 Å and 1 Sn at 3.09 Å", "Te2": "6 Ag at 2.81 to 3.10 Å and 1 Sn at 3.04 Å"}, "lowest_mixture_of_other_formulas": [{"formula": "Ag2Te", "space_group": "P2_1/c", "share_of_atoms": 0.545, "formation_energy_eV_per_atom": -0.081, "structure_is_from": "the Materials Project"}, {"formula": "AgSnTe2", "space_group": "R-3m", "share_of_atoms": 0.364, "formation_energy_eV_per_atom": -0.208, "structure_is_by_analogy": true}, {"formula": "Ag", "share_of_atoms": 0.091}], "energy_above_that_mixture_meV_per_atom": 75}, "structure": {"cell": {"a": 9.645, "b": 10.771, "c": 10.615}, "sites": [["Ag", "8b", 0.25, 0.25, 0], ["Ag", "8c", 0, 0.1394, 0.1121], ["Ag", "8d", 0.1472, 0, 0.8942], ["Sn", "4a", 0, 0, 0.4594], ["Te", "8c", 0, 0.2346, 0.8492], ["Te", "8d", 0.2411, 0, 0.644]], "relaxed_in": "r²SCAN+rVV10", "before_relaxation": {"source": "a calculated one from the Alexandria database", "space_group": "Fmm2", "cell": {"a": 9.813, "b": 10.842, "c": 10.803}, "sites": [["Ag", "8b", 0.25, 0.25, 0], ["Ag", "8c", 0, 0.1409, 0.1165], ["Ag", "8d", 0.148, 0, 0.8924], ["Sn", "4a", 0, 0, 0.465], ["Te", "8c", 0, 0.2343, 0.8526], ["Te", "8d", 0.2446, 0, 0.6446]]}}, "notes_on_the_results": {"notes": ["The states at the Fermi level are averaged over about 0.1 eV. The mesh of k-points doesn't resolve so few, so they and the Sommerfeld coefficient are only rough.", "Through its 4 Te, Ag1 shares edges with 4 Ag and 2 Sn, and corners with 12 Ag (Ag–Te–Ag 111 to 121°). Through their 4 Te, Ag2 and Ag3 each share edges with 5 Ag, and corners with 10 Ag (Ag–Te–Ag 111 to 177°) and 4 Sn. Through its 4 Te, Sn shares edges with 4 Ag, and corners with 16 Ag.", "No lower state came from starting with parallel spins.", "Any gap is under 0.05 eV, as the valence and conduction bands touch or nearly do.", "With spin–orbit coupling any gap is at most 0.02 eV."], "on_the_method": {"known_error": "On compounds with a large volume per atom in our tests, it missed measured formation enthalpies by 0.06 eV per atom and volumes by 1.7% on average. Its competing phases and elements may have used any of our builds. Put on one zero, their energies agreed within 0.13 meV per atom in nine of ten, but about one magnetic run in fifty ended in another state."}}, "run_times": {"relaxation_and_ground_state": ["The learned potential PET-MAD, first guess at the structure, which DFT may not use (11 atoms): 14 s on 4 vCPUs (AMD EPYC).", "r²SCAN+rVV10 single point, 2 runs (11 atoms): 15 s (5×5×5 k-mesh, light settings) and 22 s (45 k-points, spin-polarised) on 4 vCPUs (AMD EPYC).", "r²SCAN+rVV10 single point, 3 runs (11 atoms): from 10 s to 11 s (both of those: 5×5×5 k-mesh, spin-polarised, light settings) on 16 vCPUs (AMD EPYC), summing to 32 s.", "r²SCAN+rVV10 relaxation, 2 runs (11 atoms): 12 s (4×4×4 k-mesh, 6 steps) and 20 s (144 k-points, 4 steps) on 16 vCPUs.", "r²SCAN+rVV10 single point with band energies, 2 runs (11 atoms, 105 k-points): 22 s (bands at 94 k-points) and 42 s (bands at 429 k-points) on 16 vCPUs (AMD EPYC).", "r²SCAN+rVV10 single point with band energies, 2 runs (11 atoms, 105 k-points): 19 s (bands at 11 k-points) and 24 s (bands at 19 k-points) on 4 vCPUs (AMD EPYC).", "r²SCAN+rVV10 single point with density of states (11 atoms, 4×4×4 k-mesh, 8×8×8 k-mesh for the density of states): 25 s on 16 vCPUs (AMD EPYC).", "r²SCAN+rVV10+SOC single point with density of states (11 atoms, 4×4×4 k-mesh, 8×8×8 k-mesh for the density of states): 3.3 min on 16 vCPUs (AMD EPYC).", "r²SCAN+rVV10+SOC single point with band energies (11 atoms, 4×4×4 k-mesh, bands at 8 k-points): 23 s on 16 vCPUs (AMD EPYC).", "Together these used 1.8 vCPU-hours."]}}